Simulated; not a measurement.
{"about": "The threshold displacement energy is the least kinetic energy that one atom of a crystal has to be given for a defect to be left behind. It decides which ions and electrons damage the crystal in plasma etching, ion implantation and electron microscopy, and it depends strongly on the direction of the kick.", "case": "C, bonded to 4 Si, in SiC (4H structure), kicked in one direction (about 3° off [1 0 −1 0], 59° from pointing at a bonded neighbour)", "series": ["Displacing C, bonded to 4 Si, in SiC (4H structure), as the kick's direction (indexed in hexagonal axes) changes", "Displacing an atom X, bonded to 4 A, in crystals AX of the 4H structure, with the kick's direction fixed (about 3° off [1 0 −1 0], 59° from pointing at a bonded neighbour), as the crystal changes"], "method": "Born–Oppenheimer molecular dynamics in r²SCAN, in VASP (plane waves to 400 eV, the PAW files Si_GW, C_GW_new, the Γ point alone, no spin, and Gaussian smearing of 0.1 eV), in a cell of 192 atoms at the lattice constants of r²SCAN. One atom of the relaxed crystal is given the kick, and our own velocity Verlet integrator moves the atoms on VASP's forces. Friction on the half of the atoms that lie farthest from the kick stands in for the rest of the crystal. A trajectory ends once every atom is back on a site of its own element, though not necessarily its first one, or once the damage has stopped changing. What is left is then relaxed, and counts as damage if an atom is still out of place and the cell lies over 0.5 eV above the perfect one. The kick is raised in strides of 20%, or more while no atom gets far, and the first stride that leaves damage is halved. Where an atom first went over 1.8 bonds and came back, at under two thirds of the threshold, the kicks 9.5% on either side are tried too. Of this element's two sites, the struck one is that with an atom of the other element 3.15 Å away along c.", "limits": "The nuclei are classical and start at rest, with no thermal or zero-point motion, which would blur the threshold. The electrons stay in their lowest state without spin, so excited states and doping play no part. The cell as a whole is neutral, though a vacancy and an interstitial in it can take opposite charges. Damage counts as lasting if it's still there at the end, however small the barrier to its healing, so much of it may not survive at room temperature. A stronger kick doesn't always leave more damage, and a narrow window of damage can be missed between the kicks that were tried, or below them.", "tests_of_the_method": "The cell's size, the friction and the rules for ending a trajectory were tested without DFT, on 180 thresholds in eight classical models of Si, diamond, SiC, GaN, CdTe, quartz and MgO, against longer runs in cells of about 4,000 atoms with no friction, and with the damage relaxed in both. Of the thresholds for any damage, 60% were the same and 86% within 20%, but 8% differed by over a factor of 1.5, and those for a vacancy and an interstitial did about as well. In the same models a search in steps of 9.5% found a lower window of damage in a tenth of the cases, a median 30% lower. The PAW files' errors at short range are from two free atoms' energy in r²SCAN, in VASP at 400 eV, less that with all electrons, in PySCF. Of 24 relaxed vacancy–interstitial pairs that were drawn at random (in Al2O3, AlN, GaAs, Ge, MgO, Si3N4, SiC, SiGe, SiO2), and run for 0.5 ps at about 250 K, 24 lasted. ", "lab_check": "In tetrahedral semiconductors this method passed its check against measurements. It sets r²SCAN's least threshold for a vacancy and an interstitial, over 10 to 16 directions, against one study's least threshold for each atom, as measured by irradiation with electrons: Si in Si, 10.4 against 12.9 eV (−19%, Loferski and Rappaport, Phys. Rev. 111, 432 (1958)); Ge in Ge, 9.52 against 14.5 eV (−34%, Loferski and Rappaport, Phys. Rev. 111, 432 (1958)); C in diamond, 31.1 against 35 eV (−11%, Phys. Rev. B 14, 3690 (1976)); C in SiC (3C), 18 against 21 eV (−14%, Limoge, C. R. Physique 9, 370 (2008)); As in GaAs, 10.4 against 10 eV (+4%, Barry et al., IEEE Trans. Nucl. Sci. 37, 1726 (1990)); P in InP, 10.4 against 8 eV (+30%, Massarani and Bourgoin, Phys. Rev. B 34, 2470 (1986)); Ga in GaN, 23.7 against 19 eV (+25%, IEEE Trans. Nucl. Sci. (2002)). The median error is 19%, against a pass mark of 25%. Of the 13 pairs whose measured values differ by a factor of 1.5 or more, 11 are in the right order, against a mark of 80%, and the error in their log ratios is 32% of those ratios' size, against a mark of 50%. Our rule for an empty site was changed after InP's first results had been seen. That is 7 of the 14 atoms that were planned, and the rest were left out for their cost and their little use in chips. Indium in InP wasn't among them, as its two measurements disagree (3 to 4 eV, and 6.7), but our 10.4 eV is at least 55% over both, and with 6.7 the pairs' order would just miss its mark. Our damage may be among any element and has to last only a picosecond or less, whereas a measurement is put down to one element, and sees only defects that last far longer.", "crystal_in_r²SCAN": {"name": "SiC (4H structure)", "axes_in_which_directions_are_indexed_Å": {"a": [3.077, 0.0, 0.0], "b": [-1.539, 2.665, 0.0], "c": [0.0, 0.0, 10.075]}, "volume_per_atom_Å³": 10.33, "masses_Da": {"Si": 28.08, "C": 12.01}, "shortest_distance_between_the_supercell's_images_Å": 13.7, "the_struck_atom's_bonds_Å": {"Si": [1.88, 1.89, 1.89, 1.89]}, "the_struck_atom's_Bader_charge": -2.74, "mean_Bader_charges": {"Si": 2.74, "C": -2.74}}, "direction": {"name": "about 3° off [1 0 −1 0], 59° from pointing at a bonded neighbour", "unit_vector": [0.891, 0.454, -0.003], "atoms_near_its_line": [{"element": "Si", "ahead_Å": 0.81, "aside_Å": 1.7}, {"element": "Si", "ahead_Å": 0.97, "aside_Å": 1.62}, {"element": "C", "ahead_Å": 2.58, "aside_Å": 1.68}, {"element": "C", "ahead_Å": 2.74, "aside_Å": 1.4}, {"element": "Si", "ahead_Å": 3.55, "aside_Å": 0.67}]}, "threshold_displacement_energy_in_r²SCAN": {"for_any_lasting_damage": {"eV": 31.1, "between_eV": [29.7, 32.6]}, "for_a_vacancy_and_an_interstitial": {"eV": 31.1, "between_eV": [29.7, 32.6]}, "about": "Each is the middle of the two kicks that it lies between. The second needs an empty site: one that is left over when as many sites as possible are each given an atom of their own, within 0.8 of their shortest bond, or 0.65 for an atom of another element that has a nearer site. The second is usually sought up to three times the first, or 153 eV. The first also counts switched bonds and swapped atoms, if they cost over 0.5 eV. Either counts damage among any of the crystal's elements, and not only the struck one."}, "kicks_tried_in_r²SCAN": [{"kick_eV": 11.9, "outcome": "no damage: the crystal healed", "farthest_move_of_the_struck_atom_Å": 1.63, "most_kinetic_energy_of_another_atom_eV": 2.6, "fs": 191, "steps": 117, "drift_in_energy_as_percent_of_the_kick": 2.3}, {"kick_eV": 14.3, "outcome": "no damage: the crystal healed", "farthest_move_of_the_struck_atom_Å": 1.95, "most_kinetic_energy_of_another_atom_eV": 2.6, "fs": 94, "steps": 57, "drift_in_energy_as_percent_of_the_kick": 0.7}, {"kick_eV": 17.2, "outcome": "no damage: the crystal healed", "farthest_move_of_the_struck_atom_Å": 2.75, "most_kinetic_energy_of_another_atom_eV": 2.6, "fs": 198, "steps": 96, "drift_in_energy_as_percent_of_the_kick": 0.7}, {"kick_eV": 20.6, "outcome": "no damage: the crystal healed", "farthest_move_of_the_struck_atom_Å": 3.17, "most_kinetic_energy_of_another_atom_eV": 2.1, "fs": 215, "steps": 111, "drift_in_energy_as_percent_of_the_kick": -0.5}, {"kick_eV": 24.8, "outcome": "no damage: the crystal healed, after 2 C atoms had changed places", "farthest_move_of_the_struck_atom_Å": 4.25, "most_kinetic_energy_of_another_atom_eV": 4.1, "fs": 229, "steps": 123, "drift_in_energy_as_percent_of_the_kick": 0.2}, {"kick_eV": 29.7, "outcome": "no damage: the crystal healed", "farthest_move_of_the_struck_atom_Å": 4.52, "most_kinetic_energy_of_another_atom_eV": 6.4, "fs": 301, "steps": 147, "drift_in_energy_as_percent_of_the_kick": -0.1}, {"kick_eV": 32.6, "outcome": "damage (empty sites: 1 C; atoms between sites or sharing one: 2 C)", "farthest_move_of_the_struck_atom_Å": 6.27, "most_kinetic_energy_of_another_atom_eV": 7.7, "stored_energy_eV": 11.71, "fs": 306, "steps": 145, "drift_in_energy_as_percent_of_the_kick": -0.6}, {"kick_eV": 35.7, "outcome": "damage (empty sites: 1 C; atoms between sites or sharing one: 2 C)", "farthest_move_of_the_struck_atom_Å": 5.34, "most_kinetic_energy_of_another_atom_eV": 9.0, "stored_energy_eV": 11.59, "fs": 306, "steps": 167, "drift_in_energy_as_percent_of_the_kick": 0.3}], "course_of_the_weakest_damaging_kick_in_r²SCAN": {"kick_eV": 32.6, "columns": ["fs", "the struck atom's distance from its site, Å", "its kinetic energy, eV", "the cell's potential energy, eV"], "rows": [[2.46, 0.55, 29.93, 2.68], [3.45, 0.77, 28.14, 4.44], [4.99, 1.09, 25.53, 6.97], [7.16, 1.51, 22.21, 10.12], [10.71, 2.14, 17.35, 14.74], [16.41, 2.83, 6.78, 19.04], [24.41, 3.41, 5.61, 20.03], [36.66, 4.34, 1.56, 26.2], [53.38, 4.45, 0.29, 25.71], [82.24, 5.49, 0.78, 23.52], [120.58, 5.97, 0.27, 20.75], [181.03, 5.72, 0.02, 19.81], [270.34, 5.9, 0.12, 18.02]], "highest_potential_energy": {"eV": 26.2, "as_percent_of_the_kick": 80, "fs": 36.7, "the_struck_atom's_distance_from_its_site_Å": 4.34}, "most_kinetic_energy_of_another_atom": {"element": "Si", "eV": 7.68, "fs": 18.4}, "closest_approaches_Å": {"C–C": 1.19, "C–Si": 1.29, "Si–Si": 2.18}, "error_of_the_PAW_files_for_two_free_atoms_that_close_as_percent_of_the_kick": {"C–C": 0.1, "C–Si": 0.0}}, "what_it_leaves_in_r²SCAN": {"kick_eV": 32.6, "the_struck_atom_ends": "sharing a site of C with an atom of C, 5.7 Å from its start", "empty_sites": [{"element": "C", "from_the_struck_atom's_site_Å": 0.0}], "atoms_out_of_place": 2, "those_atoms": [{"atom": "the struck C (number 4)", "moved_Å": 5.69, "nearest_site": "C", "from_that_site_Å": 0.64, "from_the_nearest_empty_site_or_its_periodic_image_Å": 5.69, "shares_that_site_with_number": 95, "neighbours_Å": [["C", 1.35], ["Si", 1.79], ["Si", 1.8]]}, {"atom": "another C (number 95)", "moved_Å": 0.71, "nearest_site": "C", "from_that_site_Å": 0.71, "from_the_nearest_empty_site_or_its_periodic_image_Å": 5.09, "shares_that_site_with_number": 4, "neighbours_Å": [["C", 1.35], ["Si", 1.78], ["Si", 1.79]]}], "atoms_that_took_a_like_atom's_site": 0, "stored_energy_eV": 11.71, "stored_as_percent_of_the_kick": 36}, "energies_by_method": {"about": "Single points in VASP, without spin, on the r²SCAN structures from the kick of 32.6 eV, each less the perfect cell's energy in the same method. They show how far the methods agree on the energies behind the threshold, and aren't thresholds themselves.", "potential_energy_of_its_highest_frame": {"r²SCAN": {"eV": 26.2}, "PBEsol": {"eV": 24.44, "percent_over_r²SCAN": -6.7}, "RPBE": {"eV": 25.05, "percent_over_r²SCAN": -4.4}, "HSE06": {"eV": 26.85, "percent_over_r²SCAN": 2.5}, "with_other_settings": {"r²SCAN on four k-points": {"eV": 26.24, "percent_over_r²SCAN": 0.1}, "r²SCAN at 900 eV, with the PAW files Si_GW, C_h_GW": {"eV": 26.2, "percent_over_r²SCAN": 0.0}}, "the_methods_agree_on_its_sign": true}, "energy_stored_in_the_relaxed_damage": {"r²SCAN": {"eV": 11.71}, "PBEsol": {"eV": 10.7, "percent_over_r²SCAN": -8.6}, "RPBE": {"eV": 10.99, "percent_over_r²SCAN": -6.1}, "HSE06": {"eV": 11.72, "percent_over_r²SCAN": 0.1}, "with_other_settings": {"r²SCAN on four k-points": {"eV": 11.8, "percent_over_r²SCAN": 0.7}, "r²SCAN at 900 eV, with the PAW files Si_GW, C_h_GW": {"eV": 11.73, "percent_over_r²SCAN": 0.1}}, "the_methods_agree_on_its_sign": true}, "spin": "In r²SCAN, from parallel moments on the atoms around the damage, spin lowers its energy by 0.11 eV (1%), with a net moment of 0.0 μB."}, "projectiles_from_r²SCAN's_threshold_for_any_damage": {"about": "The least energy with which each could hand a free atom of this element 31.1 eV, in one head-on collision. These aren't a real ion's thresholds: it loses energy on its way in and pushes on several atoms at once, but in a compound can hand on more by way of another element's atom.", "ions_eV": {"H": 109.0, "He": 41.5, "B": 31.2, "F": 32.8, "Ar": 43.7, "As": 65.3, "Xe": 101.0}, "electron_keV": 149.0}, "structures": {"about": "Lengths are in Å, positions are Cartesian, and atoms are counted from 0.", "primitive_cell": {"symbols": ["Si", "Si", "Si", "Si", "C", "C", "C", "C"], "cell": [[3.0771, 0.0, 0.0], [-1.5386, 2.6649, 0.0], [0.0, 0.0, 10.075]], "positions": [[1.5386, 2.6649, 10.0748], [0.0, 0.0, 5.0373], [0.0, 1.7766, 2.519], [1.5386, 0.8883, 7.5565], [0.0, 0.0, 1.8881], [0.0, 0.0, 6.9256], [0.0, 1.7766, 4.4136], [1.5386, 0.8883, 9.4511]]}, "struck_atom_of_the_primitive_cell": 4, "supercell_in_primitive_vectors": [[-3, 0, 1], [3, 0, 1], [5, 4, 0]], "struck_atom_of_the_supercell": {"number": 4, "starts_at": [-6.155, 0.0, 11.963]}, "supercell_after_the_kick_of_32.6_eV": {"symbols": ["Si", "Si", "Si", "Si", "C", "C", "C", "C", "Si", "Si", "Si", "Si", "C", "C", "C", "C", "Si", "Si", "Si", "Si", "C", "C", "C", "C", "Si", "Si", "Si", "Si", "C", "C", "C", "C", "Si", "Si", "Si", "Si", "C", "C", "C", "C", "Si", "Si", "Si", "Si", "C", "C", "C", "C", "Si", "Si", "Si", "Si", "C", "C", "C", "C", "Si", "Si", "Si", "Si", "C", "C", "C", "C", "Si", "Si", "Si", "Si", "C", "C", "C", "C", "Si", "Si", "Si", "Si", "C", "C", "C", "C", "Si", "Si", "Si", "Si", "C", "C", "C", "C", "Si", "Si", "Si", "Si", "C", "C", "C", "C", "Si", "Si", "Si", "Si", "C", "C", "C", "C", "Si", "Si", "Si", "Si", "C", "C", "C", "C", "Si", "Si", "Si", "Si", "C", "C", "C", "C", "Si", "Si", "Si", "Si", "C", "C", "C", "C", "Si", "Si", "Si", "Si", "C", "C", "C", "C", "Si", "Si", "Si", "Si", "C", "C", "C", "C", "Si", "Si", "Si", "Si", "C", "C", "C", "C", "Si", "Si", "Si", "Si", "C", "C", "C", "C", "Si", "Si", "Si", "Si", "C", "C", "C", "C", "Si", "Si", "Si", "Si", "C", "C", "C", "C", "Si", "Si", "Si", "Si", "C", "C", "C", "C", "Si", "Si", "Si", "Si", "C", "C", "C", "C"], "cell": [[-9.2314, 0.0, 10.075], [9.2314, 0.0, 10.075], [9.2314, 10.6595, 0.0]], "positions": [[-4.6, 2.67, 20.14], [-6.14, -0.02, 15.12], [-6.18, 1.79, 12.37], [-4.6, 0.88, 17.63], [-1.05, 1.18, 9.75], [-6.13, -0.01, 17.0], [-6.16, 1.72, 14.38], [-4.55, 0.89, 19.52], [-1.54, 2.68, 20.14], [-3.07, -0.01, 15.12], [-3.12, 1.78, 12.59], [-1.54, 0.89, 17.63], [-3.23, 0.0, 11.94], [-3.07, -0.01, 17.0], [-3.08, 1.76, 14.48], [-1.52, 0.9, 19.53], [-3.08, 5.35, 20.15], [-4.63, 2.64, 15.07], [-4.62, 4.47, 12.59], [-3.09, 3.56, 17.62], [-4.61, 2.71, 11.93], [-4.62, 2.65, 16.97], [-4.62, 4.44, 14.49], [-3.07, 3.57, 19.52], [1.58, 2.67, 10.07], [0.02, -0.01, 5.02], [0.02, 1.77, 2.5], [1.57, 0.89, 7.55], [0.14, -0.01, 1.89], [0.05, -0.01, 6.9], [0.0, 1.77, 4.39], [1.72, 0.9, 9.43], [1.5, 2.72, 20.12], [-0.01, 0.0, 15.1], [0.0, 1.79, 12.61], [1.51, 0.9, 17.6], [0.0, 0.01, 11.98], [-0.02, 0.0, 16.99], [0.0, 1.78, 14.5], [1.45, 0.95, 19.48], [-0.01, 5.36, 20.15], [-1.55, 2.67, 15.11], [-1.55, 4.48, 12.66], [-0.01, 3.57, 17.62], [-1.55, 2.72, 12.08], [-1.55, 2.67, 17.0], [-1.55, 4.46, 14.53], [-0.02, 3.6, 19.51], [-1.56, 8.04, 20.14], [-3.09, 5.34, 15.13], [-3.07, 7.12, 12.61], [-1.55, 6.23, 17.64], [-3.07, 5.35, 11.98], [-3.09, 5.34, 17.01], [-3.09, 7.12, 14.5], [-1.55, 6.26, 19.53], [4.62, 2.7, 20.12], [3.07, 0.0, 15.1], [3.09, 1.77, 12.59], [4.58, 0.89, 17.59], [3.1, 0.0, 11.96], [3.04, 0.01, 16.98], [3.07, 1.78, 14.49], [4.48, 0.95, 19.47], [3.08, 5.34, 20.15], [1.54, 2.67, 15.11], [1.53, 4.43, 12.6], [3.08, 3.56, 17.62], [1.54, 2.66, 11.96], [1.53, 2.68, 16.99], [1.53, 4.44, 14.49], [3.07, 3.58, 19.52], [1.56, 8.0, 20.15], [0.0, 5.34, 15.13], [0.0, 7.1, 12.61], [1.54, 6.22, 17.64], [0.0, 5.33, 11.98], [0.0, 5.35, 17.01], [0.0, 7.11, 14.5], [1.54, 6.23, 19.53], [0.26, 10.67, 20.17], [-1.54, 8.0, 15.12], [-1.47, 9.77, 12.59], [0.0, 8.9, 17.64], [-1.52, 8.0, 11.97], [-1.55, 8.01, 17.01], [-1.53, 9.77, 14.48], [0.02, 8.92, 19.53], [7.75, 2.85, 20.31], [6.12, -0.02, 15.05], [6.17, 1.77, 12.58], [7.65, 0.75, 17.46], [6.2, -0.01, 11.96], [6.06, -0.03, 16.89], [6.15, 1.77, 14.47], [7.27, 0.42, 19.19], [6.16, 5.34, 20.16], [4.62, 2.66, 15.11], [4.62, 4.42, 12.59], [6.18, 3.52, 17.64], [4.62, 2.65, 11.96], [4.62, 2.67, 17.0], [4.62, 4.43, 14.49], [6.19, 3.55, 19.54], [4.63, 7.99, 20.15], [3.08, 5.32, 15.12], [3.07, 7.05, 12.61], [4.62, 6.2, 17.64], [3.08, 5.29, 11.96], [3.08, 5.33, 17.0], [3.08, 7.09, 14.5], [4.62, 6.21, 19.53], [3.18, 10.66, 20.15], [1.54, 7.97, 15.14], [1.71, 9.67, 12.67], [3.09, 8.88, 17.63], [1.55, 7.94, 11.98], [1.54, 7.99, 17.02], [1.55, 9.74, 14.53], [3.1, 8.88, 19.53], [9.26, 5.37, 20.16], [7.7, 2.65, 15.1], [7.7, 4.44, 12.59], [9.23, 3.52, 17.63], [7.71, 2.66, 11.95], [7.7, 2.6, 17.0], [7.7, 4.43, 14.49], [9.28, 3.61, 19.54], [7.7, 8.0, 20.15], [6.16, 5.31, 15.12], [6.16, 7.09, 12.6], [7.7, 6.21, 17.63], [6.16, 5.32, 11.96], [6.16, 5.31, 17.01], [6.16, 7.09, 14.49], [7.7, 6.23, 19.53], [6.19, 10.66, 20.15], [4.62, 7.96, 15.14], [4.45, 9.66, 12.68], [6.16, 8.88, 17.63], [4.6, 7.93, 11.98], [4.62, 7.97, 17.01], [4.63, 9.74, 14.54], [6.17, 8.88, 19.53], [12.31, 5.32, 20.15], [10.78, 2.64, 15.07], [10.76, 4.47, 12.59], [12.31, 3.55, 17.62], [10.74, 2.72, 11.92], [10.78, 2.65, 16.98], [10.77, 4.44, 14.48], [12.33, 3.55, 19.52], [10.77, 8.02, 20.17], [9.23, 5.32, 15.11], [9.22, 7.13, 12.59], [10.77, 6.21, 17.64], [9.22, 5.35, 11.96], [9.23, 5.31, 17.0], [9.23, 7.11, 14.49], [10.79, 6.25, 19.53], [9.24, 10.67, 20.15], [7.69, 7.99, 15.11], [7.64, 9.78, 12.56], [9.23, 8.88, 17.64], [7.68, 8.01, 11.96], [7.69, 7.99, 17.0], [7.68, 9.77, 14.46], [9.23, 8.89, 19.53], [13.79, 7.97, 20.18], [12.3, 5.32, 15.11], [12.31, 7.12, 12.6], [13.83, 6.22, 17.64], [12.31, 5.35, 11.96], [12.3, 5.33, 17.0], [12.3, 7.1, 14.49], [13.82, 6.21, 19.53], [12.2, 10.88, 20.21], [10.77, 7.99, 15.12], [10.78, 9.77, 12.61], [12.29, 8.92, 17.67], [10.77, 8.0, 11.96], [10.77, 8.0, 17.02], [10.76, 9.77, 14.49], [12.28, 8.98, 19.62], [15.07, 10.59, 20.13], [13.83, 8.0, 15.12], [13.86, 9.76, 12.58], [15.35, 8.89, 17.63], [13.85, 7.99, 11.96], [13.81, 8.0, 17.02], [13.82, 9.76, 14.46], [15.29, 8.83, 19.53]]}}, "run_times": ["r²SCAN relaxation of the crystal's own cell in VASP (8 atoms): 116 s on 16 vCPUs (AMD EPYC).", "r²SCAN relaxation in VASP (192 atoms): 622 s on 32 vCPUs (AMD EPYC).", "a leg of a r²SCAN trajectory in VASP, 17 runs (192 atoms): 499 to 3,707 s each on 32 vCPUs (AMD EPYC, Intel Xeon).", "r²SCAN relaxation after a trajectory, in VASP, 2 runs (192 atoms): 620 to 760 s each on 32 vCPUs (AMD EPYC, Intel Xeon).", "single points in VASP (r²SCAN, PBEsol, RPBE), 3 runs (192 atoms): 213 to 808 s each on 32 vCPUs (AMD EPYC, Intel Xeon).", "single point in VASP (r²SCAN), 7 runs (192 atoms): 364 to 881 s each on 32 vCPUs (AMD EPYC, Intel Xeon).", "single points in VASP (r²SCAN, HSE06), 3 runs (192 atoms): 1,071 to 1,376 s each on 32 vCPUs (AMD EPYC).", "r²SCAN single point in VASP, with Bader's charges by critic2 (192 atoms): 201 s on 32 vCPUs (AMD EPYC)."]}